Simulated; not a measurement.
{"formula": "In(SH)Se", "space_group": "Cmc2_1", "property": "Bader charges", "method": {"name": "r²SCAN+rVV10, with Bader's analysis of the density", "program": "our DFT code", "known_error": "In our tests on over 100 crystals, our DFT code's and VASP's mean charges of an element differed by 0.01 e in the median, and by about 0.3 e at most, in perchlorates, where our DFT code's match a calculation with all the electrons."}, "notes": ["A Bader charge is not an oxidation state: in a salt it's usually smaller, and in an alloy it also counts how the atoms share the space.", "Our own script averages the atoms' charges, and gives any maximum of the density on a bond between two like atoms of a non-metal or metalloid to those atoms.", "The remaining notes are on the crystal's structure and ground state.", "The gap in r²SCAN+rVV10 is typically 20 to 30% too narrow, by our tests."], "caution": "The crystal's structure or ground state is in some doubt; see the notes after the results.", "structure": {"cell": {"a": 3.782, "b": 14.388, "c": 6.194}, "sites": [["In", "4a", 0, 0.1928, 0], ["H", "4a", 0, 0.4762, 0.413], ["Se", "4a", 0, 0.177, 0.5769], ["S", "4a", 0, 0.4264, 0.5995]], "relaxed_in": "r²SCAN+rVV10", "starting_structure": "a calculated one, made by putting other elements into a structure from the Materials Project or the Crystallography Open Database and relaxing it with the learned potential PET-OMat"}, "values": {"mean_charges_e": {"In": 1.27, "H": 0.08, "Se": -0.82, "S": -0.53}, "mean_basin_volumes_Å3": {"In": 17.3, "H": 5.8, "Se": 33.0, "S": 28.1}}, "ground_state": {"method": "r²SCAN+rVV10", "program": "our DFT code", "energy_above_hull_meV_per_atom": 4, "magnetic_order": "none"}, "notes_on_the_results": {"notes": ["The remaining notes are on the crystal's structure and ground state.", "The crystal's relaxation moved far from the starting structure."]}, "run_times": {"this_property": ["Our DFT code, r²SCAN+rVV10 single point with Bader charges (8 atoms, 240 k-points): 26 s on 4 vCPUs (Intel Xeon)."]}}